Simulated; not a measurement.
{"formula": "Y2Pd2O5", "space_group": "P4_2/m", "property": "large polarons", "method": {"name": "r²SCAN, by Fröhlich's model and Feynman's solution of it, from the band masses, the Born charges and the vibrations at Γ", "program": "dft", "known_error": "In our tests on six simple semiconductors and halides, the electrons' coupling lay within 20% of the value that follows from measurements in five (listed by Devreese, arXiv:cond-mat/0004497) and was half of it in CuCl (whose measured phonon we took from memory), and holes, edges of d or f bands and compounds of Pb, Bi or Po weren't tested."}, "notes": ["Masses are in electron masses, at the polar phonons' energy from each band edge, and α is the Fröhlich coupling. The model leaves out short-range forces, which can trap a carrier whatever its α.", "The remaining notes are on the crystal's structure and ground state.", "In our tests on compounds of Rh, Ir, Pd, Pt or Au with oxygen or a halogen, the gap in r²SCAN was typically 30 to 50% narrower than HSE06's, which may itself be too wide."], "values": {"electron_frohlich_coupling": 2.2, "electron_polaron_binding_meV": 103, "electron_polaron_mass_m_e": 2.4, "hole_frohlich_coupling": 3.01, "hole_polaron_binding_meV": 142, "hole_polaron_mass_m_e": 5.5, "mean_longitudinal_polar_phonon_meV": 45}, "structure": {"cell": {"a": 6.405, "c": 5.465}, "sites": [["Y", "4j", 0.1028, 0.2557, 0], ["Pd", "4j", 0.4046, 0.703, 0], ["O", "2e", 0, 0, 0.25], ["O", "8k", 0.1891, 0.6064, 0.2415]], "relaxed_in": "r²SCAN", "starting_structure": "a guess, made by putting other elements into another crystal's structure, and relaxing or resizing it with learned potentials"}, "ground_state": {"method": "r²SCAN", "program": "dft", "energy_above_hull_meV_per_atom": 3, "magnetic_order": "none"}, "notes_on_the_results": {"notes": ["ε∞ is 6.51 and ε₀ is 17.4, and 1/ε∞ − 1/ε₀, as a mean over directions, is 0.0975. The longitudinal polar modes that screen most lie between 18 and 79 meV. One mean stands for them only roughly.", "Electrons, at Γ: the conductivity mass is 1.5, and α uses ⟨√m⟩² = 1.6. Summed over the polar modes, α is 2.20, and with a mean phonon of 45 meV the length √(ħ/2mω) is 7.3 Å. The polaron is bound by 103 meV, and its mass is 2.4. Another valley at R, 0.15 eV further from the gap, is left out.", "Holes, at X: the conductivity mass is 2.9, and α uses ⟨√m⟩² = 2.9. Summed over the polar modes, α is 3.01, and with a mean phonon of 45 meV the length √(ħ/2mω) is 5.3 Å. The polaron is bound by 142 meV, and its mass is 5.5. So heavy a carrier, with so short a length, may really be a small polaron, which this model doesn't describe."]}, "run_times": {"this_property": ["r²SCAN DFPT Γ-point phonons, permittivity and Born charges with their ground state (18 atoms, 72 k-points, further k-points of its own for the field's response): 38 s on 16 vCPUs (Intel Xeon).", "r²SCAN single point with band energies, 2 runs (18 atoms, 48 k-points): 6 s (bands at 49 k-points) and 9 s (bands at 91 k-points) on 16 vCPUs (Intel Xeon).", "r²SCAN single point with band energies, 3 runs (18 atoms, 48 k-points, bands at 15 k-points): 7 to 8 s each on 4 vCPUs (Intel Xeon), summing to 22 s.", "Together these used 16 vCPU-minutes."]}}